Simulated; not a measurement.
{"formula": "K2PrInI6", "space_group": "R3", "property": "Bader charges", "method": {"name": "r²SCAN+rVV10, with Bader's analysis of the density", "program": "our DFT code", "known_error": "In our tests on ten compounds of lanthanides with 4f in the core, our DFT code's charge on the lanthanide was 0.03 to 0.08 e higher than VASP's, and no other element's differed by more."}, "notes": ["A Bader charge is not an oxidation state: in a salt it's usually smaller, and in an alloy it also counts how the atoms share the space.", "Our own script averages the atoms' charges, and gives any maximum of the density on a bond between two like atoms of a non-metal or metalloid to those atoms.", "The values leave out spin–orbit coupling.", "The remaining notes are on the crystal's structure and ground state.", "Pr is calculated as trivalent, with its 4f electrons held in the core, so their moment and levels are left out. Its PAW file is pslibrary's, regenerated with an added f projector that was set by agreement with VASP.", "The gap in r²SCAN+rVV10 is usually too narrow, but the 4f levels that are left out, above all Pr's and Tb's, can really lie inside a wide gap, and make the real one narrower still.", "The ground state's values with spin–orbit coupling are our DFT code's without it, plus the changes that VASP finds in r²SCAN, since our DFT code can't add it with our PAW files that hold 4f electrons in the core."], "values": {"mean_charges_e": {"K": 0.84, "Pr": 1.92, "In": 0.66, "I": -0.71}, "mean_basin_volumes_Å3": {"K": 23.2, "Pr": 21.8, "In": 32.0, "I": 57.2}}, "structure": {"cell": {"a": 8.623, "c": 21.795}, "sites": [["K", "3a", 0, 0, 0], ["K", "3a", 0, 0, 0.4848], ["Pr", "3a", 0, 0, 0.692], ["In", "3a", 0, 0, 0.2015], ["I", "9b", 0.0083, 0.3871, 0.4369], ["I", "9b", 0.0507, 0.6794, 0.2696]], "relaxed_in": "r²SCAN+rVV10", "starting_structure": "a calculated one from the Alexandria database"}, "ground_state": {"method": "r²SCAN+rVV10", "program": "our DFT code", "energy_above_hull_meV_per_atom": 72, "magnetic_order_without_4f_moments": "none"}, "notes_on_the_results": {"notes": ["The basins leave out 5% of the cell, where the density is under 0.001 electrons per bohr³."]}, "run_times": {"this_property": ["Our DFT code, r²SCAN+rVV10 single point with Bader charges (10 atoms, 98 k-points): 29 s on 4 vCPUs (AMD EPYC)."]}}